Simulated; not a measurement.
{"formula": "KZn4As3", "space_group": "R-3m", "property": "orbital make-up of the electronic states", "method": {"name": "r²SCAN, with Löwdin's projections of the states", "program": "our DFT code", "known_error": "In our tests on 61 crystals, our DFT code and VASP agreed within 0.05 eV on a centre and 1 point on a share nine times in ten, but another choice of orbitals often changes a share by 10 to 60% of itself, and typically moves a centre by 0.1 eV, or by 0.3 for an early metal's d and 0.7 for a metal's p."}, "notes": ["Our DFT code projects the states on free atoms' orbitals, made orthogonal by Löwdin's method, and our own script averages over energy, so counts and shares are approximate.", "A shell's centre is the mean energy of the middle 80% of its filled states, over all its element's atoms, and its marks are the means around their 10% and 90% points. Its count includes its share of the bonds, so a formally empty shell has one too.", "In our tests against measurement (in arXiv:1505.05245 and arXiv:2007.11150), r²SCAN put the d states of Zn and Cd 1.6 to 3.2 eV too high.", "Energies are from the valence-band top, and states are counted down to −17 eV. A shell may have gaps between its marks, so its centre is a mean and needn't be a level. Weight in a distant band can pull a mark far out, and the centre too.", "The shares of the highest filled and the lowest empty state are means over any states that are degenerate with them. Those within 0.3 eV can differ, since a flatter band nearby can outweigh that state."], "caution": "Some of these results are doubtful; see the notes after them.", "structure": {"cell": {"a": 4.159, "c": 34.926}, "sites": [["K", "3a", 0, 0, 0], ["Zn", "6c", 0, 0, 0.1969], ["Zn", "6c", 0, 0, 0.4147], ["As", "3b", 0, 0, 0.5], ["As", "6c", 0, 0, 0.2666]], "relaxed_in": "r²SCAN", "starting_structure": "a calculated one from the Open Quantum Materials Database"}, "values": {"filled_shells": {"K 3p": {"electrons_per_atom": 6.0, "centre_eV": -14.82, "lower_mark_eV": -14.9, "upper_mark_eV": -14.7}, "Zn 3d": {"electrons_per_atom": 10.0, "centre_eV": -7.53, "lower_mark_eV": -7.9, "upper_mark_eV": -7.1}, "As 4s": {"electrons_per_atom": 1.8, "centre_eV": -11.09, "lower_mark_eV": -12.2, "upper_mark_eV": -5.8}, "As 4p": {"electrons_per_atom": 4.7, "centre_eV": -2.92, "lower_mark_eV": -6.1, "upper_mark_eV": -1.0}}, "shares_within_0.3_eV_of_the_valence_band_top_percent": {"As 4p": 90, "Zn 3d": 5, "the rest": 5}, "shares_within_0.3_eV_of_the_conduction_band_bottom_percent": {"As 4p": 22, "As 4s": 5, "Zn 3d": 1, "the rest": 73}, "shares_of_the_highest_filled_state_percent": {"As 4p": 91, "Zn 3d": 5, "the rest": 4}, "shares_of_the_lowest_empty_state_percent": {"As 4s": 23, "As 4p": 3, "the rest": 74}}, "ground_state": {"method": "r²SCAN", "program": "our DFT code", "energy_above_hull_meV_per_atom": 8, "magnetic_order": "none"}, "notes_on_the_results": {"notes": ["The highest energy at which K 3p holds most of the states is −14.70 eV, and the next band begins 1.85 eV above that.", "The rest of the states lies in shells that aren't named, such as most elements' outer s, or in no orbital, as between the atoms. At the conduction-band bottom it is so large that the named shells are a poor description. Most metals' empty p shells aren't projected on, so their neighbours' counts and shares take in part of that weight.", "The remaining notes are on the crystal's structure and ground state.", "The crystal lies 8 meV per atom above another structure of this formula, one from our own calculations in space group Cmcm.", "In r²SCAN, a gap as narrow as this crystal's is often half the real one, or less."]}, "run_times": {"this_property": ["Our DFT code, r²SCAN single point with density of states (8 atoms, 8×8×8 k-mesh, 16×16×16 k-mesh for the density of states): 31 s on 16 vCPUs (Intel Xeon)."]}}